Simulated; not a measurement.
{"formula": "Bi4FeS7", "space_group": "C2/m", "property": "orbital make-up of the electronic states", "method": {"name": "r²SCAN, with Löwdin's projections of the states", "program": "our DFT code", "known_error": "In our tests on 61 crystals, our DFT code and VASP agreed within 0.05 eV on a centre and 1 point on a share nine times in ten, but another choice of orbitals often changes a share by 10 to 60% of itself, and typically moves a centre by 0.1 eV, or by 0.3 for an early metal's d and 0.7 for a metal's p."}, "notes": ["Our DFT code projects the states on free atoms' orbitals, made orthogonal by Löwdin's method, and our own script averages over energy, so counts and shares are approximate.", "A shell's centre is the mean energy of the middle 80% of its filled states, over all its element's atoms, and its marks are the means around their 10% and 90% points. Its count includes its share of the bonds, so a formally empty shell has one too.", "Energies are from the valence-band top, and states are counted down to −12 eV, or −17 for Bi 6s, Bi 6p and S 3p. A shell may have gaps between its marks, so its centre is a mean and needn't be a level. Weight in a distant band can pull a mark far out, and the centre too.", "The shares of the highest filled and the lowest empty state are means over any states that are degenerate with them. Those within 0.3 eV can differ, since a flatter band nearby can outweigh that state.", "The rest of the states lies in shells that aren't named, such as most elements' outer s, or in no orbital, as between the atoms. Most metals' empty p shells aren't projected on, so their neighbours' counts and shares take in part of that weight.", "These states are calculated without spin–orbit coupling, which would split Bi 6p, and could mix or swap the make-up of the band edges.", "The remaining notes are on the crystal's structure and ground state.", "r²SCAN's large moments can open a gap in a chalcogenide or pnictide of Fe, Co or Ni that is really a metal, as FeSe is, though a real gap may also be over twice as wide.", "r²SCAN can choose the wrong magnetic order, or give one to a crystal that really has none."], "values": {"filled_shells": {"Bi 6s": {"electrons_per_atom": 1.9, "centre_eV": -10.85, "lower_mark_eV": -14.5, "upper_mark_eV": -4.1}, "Bi 6p": {"electrons_per_atom": 2.2, "centre_eV": null, "lower_mark_eV": null, "upper_mark_eV": -2.5}, "Fe 3d": {"electrons_per_atom": 6.3, "centre_eV": -3.01, "lower_mark_eV": -4.9, "upper_mark_eV": -0.3}, "S 3p": {"electrons_per_atom": 4.7, "centre_eV": -3.16, "lower_mark_eV": -5.8, "upper_mark_eV": -1.4}}, "shares_within_0.3_eV_of_the_valence_band_top_percent": {"Fe 3d": 92, "S 3p": 5, "the rest": 2}, "shares_within_0.3_eV_of_the_conduction_band_bottom_percent": {"Bi 6p": 64, "S 3p": 9, "Fe 3d": 6, "Bi 6s": 1, "the rest": 20}, "shares_of_the_highest_filled_state_percent": {"Fe 3d": 98, "S 3p": 1, "the rest": 1}, "shares_of_the_lowest_empty_state_percent": {"Bi 6p": 69, "S 3p": 4, "Fe 3d": 3, "Bi 6s": 1, "the rest": 23}}, "structure": {"cell": {"a": 12.75, "b": 3.985, "c": 11.936, "beta": 104.33}, "sites": [["Bi", "4i", 0.1202, 0, 0.4233], ["Bi", "4i", 0.3175, 0, 0.1563], ["Fe", "2a", 0, 0, 0], ["S", "2d", 0, 0.5, 0.5], ["S", "4i", 0.0306, 0, 0.8103], ["S", "4i", 0.2535, 0, 0.6395], ["S", "4i", 0.3534, 0, 0.9505]], "relaxed_in": "r²SCAN", "starting_structure": "a measured one from the Crystallography Open Database"}, "ground_state": {"method": "r²SCAN", "program": "our DFT code", "energy_above_hull_meV_per_atom": 31, "magnetic_order": "antiferromagnetic"}, "notes_on_the_results": {"notes": ["Part of Bi 6p lies far down, among the s bands, which pull its lower mark down to −13.1 eV, and can pull its centre too, which comes out at −5.10 eV, so neither is given as a value."]}, "run_times": {"this_property": ["Our DFT code, r²SCAN single point with density of states (24 atoms, 192 k-points, 980-point k-mesh for the density of states, spin-polarised): 2.8 min on 16 vCPUs (AMD EPYC)."]}}